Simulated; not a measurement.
{"formula": "Tl5AcTe4", "space_group": "C2/m", "property": "electric field gradients and quadrupole couplings", "method": {"name": "r²SCAN+rVV10", "program": "dft", "known_error": "In our tests on 74 crystals, 83 quadrupole couplings of various elements lay typically 10% from the measured ones, and within 25% four times in five, though small ones can be far off."}, "notes": ["The gradients are for atoms at rest. Vzz is the tensor's principal value of largest size. A site's number counts its element's sites in the structure's order.", "Spin–orbit coupling is left out, which can move the gradients at and beside Tl and Te. In our tests it moved some heavy elements' by next to nothing, and Bi's in Bi₂Se₃ by over half.", "The remaining notes are on the crystal's structure and ground state.", "Without spin–orbit coupling, a narrow gap in r²SCAN+rVV10 of a compound of Sb, Te, Hg or Tl can be too wide as well as too narrow.", "With spin–orbit coupling a gap in r²SCAN+rVV10 is usually too narrow, so it needn't be nearer the real one than the gap without."], "caution": "The crystal's structure or ground state is in some doubt; see the notes after the results.", "values": {"sites": {"Tl1": {"Vzz_1e21_V_per_m2": 10.2, "asymmetry": 0.11}, "Tl2": {"Vzz_1e21_V_per_m2": 4.95, "asymmetry": 0.58}, "Tl3": {"Vzz_1e21_V_per_m2": 5.03, "asymmetry": 0.15}, "Ac": {"Vzz_1e21_V_per_m2": 3.48, "asymmetry": 0.21, "Vzz_axis": "at 73° to its shortest bond (to Te)"}, "Te1": {"Vzz_1e21_V_per_m2": -16.5, "asymmetry": 0.46}, "Te2": {"Vzz_1e21_V_per_m2": 13.1, "asymmetry": 0.14}}}, "structure": {"cell": {"a": 17.599, "b": 4.806, "c": 9.105, "beta": 110.79}, "sites": [["Tl", "2a", 0, 0, 0], ["Tl", "4i", 0.2547, 0, 0.37], ["Tl", "4i", 0.3676, 0, 0.025], ["Ac", "2c", 0, 0, 0.5], ["Te", "4i", 0.177, 0, 0.7899], ["Te", "4i", 0.4311, 0, 0.6766]], "relaxed_in": "r²SCAN+rVV10", "starting_structure": "a calculated one from the Alexandria database"}, "ground_state": {"method": "r²SCAN+rVV10", "program": "dft", "energy_above_hull_meV_per_atom": 47, "magnetic_order": "none"}, "notes_on_the_results": {"notes": ["We haven't compared a gradient at Tl1, Tl2, Tl3 and Ac with measurement, so the known error doesn't cover it.", "The remaining notes are on the crystal's structure and ground state.", "The crystal's relaxation moved far from the starting structure."]}, "run_times": {"this_property": ["r²SCAN+rVV10 single point with electric field gradients (10 atoms, 108 k-points): 14 s on 16 vCPUs (AMD EPYC)."]}}